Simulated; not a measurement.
{"formula": "Sr2RhF7", "space_group": "P2_1/c", "property": "elastic stiffness", "method": {"name": "r²SCAN, from the stresses under strains of about 1% with the atoms relaxed, at 0 K", "program": "dft", "known_error": "In our tests of r²SCAN on semiconductors and insulators without moments, the bulk modulus was typically 6% from the measured one (167 crystals), and the shear modulus 4%, mostly too high (57)."}, "notes": ["The constants are the independent ones, in Voigt's notation, with x along a and y in the plane of a and b.", "The first three moduli are a polycrystal's, as Hill's means of Reuss's and Voigt's bounds, and they give the sound speeds and the Debye temperature. The hydrostatic bulk modulus is a single crystal's, in the limit of zero pressure. The minimum conductivity is Cahill's estimate of what vibrations alone would carry in the same solid fully disordered, at high temperature, and isn't the crystal's.", "An elastically stable crystal can still have unstable vibrations.", "The remaining notes are on the crystal's structure and ground state.", "In our tests on compounds of Rh, Ir, Pd, Pt or Au with oxygen or a halogen, the gap in r²SCAN was typically 30 to 50% narrower than HSE06's, which may itself be too wide."], "structure": {"cell": {"a": 5.513, "b": 11.676, "c": 8.63, "beta": 90.76}, "sites": [["Sr", "4e", 0.2259, 0.0595, 0.1542], ["Sr", "4e", 0.2328, 0.7078, 0.054], ["Rh", "4e", 0.3121, 0.1327, 0.6796], ["F", "4e", 0.0128, 0.227, 0.7132], ["F", "4e", 0.1043, 0.6054, 0.5114], ["F", "4e", 0.1334, 0.5149, 0.1762], ["F", "4e", 0.2367, 0.1642, 0.4585], ["F", "4e", 0.3851, 0.5543, 0.8734], ["F", "4e", 0.4189, 0.1017, 0.8966], ["F", "4e", 0.4864, 0.7243, 0.313]], "relaxed_in": "r²SCAN", "starting_structure": "a calculated one from the Materials Project"}, "values": {"bulk_modulus_GPa": 66.7, "shear_modulus_GPa": 23.9, "young_modulus_GPa": 64.0, "poisson_ratio": 0.34, "elastically_stable": true, "elastic_constants_GPa": {"C11": 88.4, "C12": 54.4, "C13": 53.3, "C22": 107, "C23": 60.7, "C33": 76.3, "C44": 30.2, "C55": 40.1, "C66": 25.3, "C15": 6.3, "C25": 3.8, "C35": -4.0, "C46": 1.9}, "density_g_per_cm3": 4.92, "hydrostatic_bulk_modulus_GPa": 65.8, "bulk_modulus_bounds_GPa": [65.8, 67.6], "shear_modulus_bounds_GPa": [21.7, 26.0], "universal_anisotropy_index": 1.0, "bulk_over_shear_modulus": 2.79, "young_moduli_along_x_y_z_GPa": [47.2, 55.4, 32.1], "linear_compressibilities_along_x_y_z_per_TPa": [5.38, 2.42, 7.4], "longitudinal_sound_speed_km_per_s": 4.48, "transverse_sound_speed_km_per_s": 2.2, "mean_sound_speed_km_per_s": 2.47, "debye_temperature_K": 307, "minimum_lattice_thermal_conductivity_W_per_m_K": 0.86}, "ground_state": {"method": "r²SCAN", "program": "dft", "energy_above_hull_meV_per_atom": 0, "magnetic_order": "none"}, "run_times": {"this_property": ["r²SCAN relaxation in a fixed cell for the elastic constants, 9 runs (40 atoms, 36 k-points): from 31 s (4 steps) to 46 s (5 steps) on 16 vCPUs (AMD EPYC), summing to 5.5 min."]}}